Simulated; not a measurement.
{"formula": "Cd4MnTe5", "space_group": "I-4", "property": "refractive index and optical absorption", "method": {"name": "r²SCAN+rVV10 by independent particles, moved to HSE06's gap, without excitons, local fields, phonons or spin–orbit coupling", "program": "dft", "known_error": "We have no test on magnets, and in our tests on 54 other crystals with direct gaps over 1.2 eV, it missed the refractive index measured below the gap by 3% on average."}, "notes": ["In a magnet one shift for all transitions is crude, and those within an ion's own shell, which colour many such crystals, are missing.", "The onsets share the error of HSE06's gap. In our tests on eight chalcogenides of divalent manganese, HSE06 missed the measured gap by 0.3 eV on average, and was about 1 eV too narrow in the one oxide.", "The remaining notes are on the crystal's structure and ground state.", "Without a U, the gap in r²SCAN+rVV10 of a compound with moments on an open d shell can be several times too narrow.", "With spin–orbit coupling a gap in r²SCAN+rVV10 is usually too narrow, so it needn't be nearer the real one than the gap without.", "r²SCAN+rVV10 can choose the wrong magnetic order, or give one to a crystal that really has none."], "caution": "Some of these results are doubtful; see the notes after them.", "structure": {"cell": {"a": 10.23, "c": 6.471}, "sites": [["Cd", "8g", 0.1003, 0.2981, 0.5006], ["Mn", "2a", 0, 0, 0], ["Te", "2c", 0, 0.5, 0.25], ["Te", "8g", 0.0969, 0.8051, 0.7582]], "relaxed_in": "r²SCAN+rVV10", "starting_structure": "a calculated one from the Materials Project"}, "values": {"refractive_index_at_long_wavelengths": 2.65, "electronic_permittivity": 7.01, "refractive_index_at_589_nm": 3.05, "refractive_index_at_589_nm_by_polarisation": {"across c": 3.05, "along c": 3.06}, "birefringence_at_long_wavelengths": 0.001, "birefringence_at_589_nm": 0.01, "abbe_number": null, "onset_of_direct_absorption_at_1_per_μm_eV": 1.96, "onset_above_band_gap_eV": 0.03, "onset_of_direct_absorption_at_10_per_μm_eV": 2.83, "direct_absorption_at_589_nm_per_μm": 3.2, "efficiency_of_an_ideal_solar_cell_0.5_μm_thick_by_direct_absorption_percent": 23.1}, "ground_state": {"method": "r²SCAN+rVV10", "program": "dft", "energy_above_hull_meV_per_atom": 7, "magnetic_order": "antiferromagnetic"}, "notes_on_the_results": {"notes": ["Every transition is moved up by 0.43 eV, which makes the least direct gap 1.93 eV, as in HSE06. That is also its band gap.", "The transition across r²SCAN+rVV10's least direct gap is allowed: its Kane energy 2|p|²/m is 9.77 eV, as a mean over polarisations. That is summed over the 3 transitions within about 0.03 eV of the lowest.", "The polarisations' onsets lie close together: their spread, from where one reaches 1 per μm to where all do, is 0.01 eV.", "Up to 9 eV, the mean ε₂, smoothed by 0.1 eV, has peaks of 9.3 at 4.3 eV and 12 at 5.5 eV.", "Light of 589 nm lies above the direct gap, so the index there is the real part of a complex one, which we haven't tested and which can change fast with the wavelength. The mean index rises by 0.1591 from 656 to 486 nm, for an Abbe number of 12.9, which doesn't count, since the crystal absorbs at or near those wavelengths.", "Sunlight (AM1.5G) offers 16.2 mA/cm² above the band gap of 1.93 eV, of which a film 500 nm thick on a mirror, with no reflection at its front, absorbs 15.4. With only the radiative loss of a perfect absorber with that gap, a film's efficiency would be 23.1%.", "Spin–orbit coupling, which is left out, narrows the band gap by an estimated 0.22 eV, and may move the onsets by as much. The absorption at 589 nm could then be much stronger.", "The remaining notes are on the crystal's structure and ground state.", "The ground state's band edges weren't searched for again with spin–orbit coupling, so its gap with that may be too wide."]}, "run_times": {"this_property": ["HSE06 single point with band energies (20 atoms, 12 k-points, bands at 2 k-points, spin-polarised): 78 s on 32 vCPUs (AMD EPYC).", "PBEsol+U single point (20 atoms, 4 k-points, spin-polarised): 11 s on 4 vCPUs (AMD EPYC 9R45).", "HSE06 single point (20 atoms, 12 k-points, spin-polarised): 3.8 min on 32 vCPUs (Intel Xeon).", "r²SCAN+rVV10 single point with independent-particle optics (20 atoms, 54 k-points, 301 bands, k·p interpolation between the k-points, spin-polarised): 2.2 min on 16 vCPUs (AMD EPYC).", "r²SCAN+rVV10 single point with independent-particle optics (20 atoms, 54 k-points, 1 k-point for the optics, 43 empty bands, spin-polarised): 1.9 min on 16 vCPUs (Intel Xeon).", "Together these used 3.8 vCPU-hours."]}}